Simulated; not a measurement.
{"formula": "Ba5Sn2Sb", "space_group": "I4/mcm", "property": "Bader charges", "method": {"name": "r²SCAN, with Bader's analysis of the density", "program": "our DFT code", "known_error": "In our tests on over 100 crystals, our DFT code's and VASP's mean charges of an element differed by 0.01 e in the median, and by about 0.3 e at most, in perchlorates, where our DFT code's match a calculation with all the electrons."}, "notes": ["Sites are numbered by element in the order of the structure's list, and are given only where an element's atoms differ by 0.05 e or more.", "A Bader charge is not an oxidation state: in a salt it's usually smaller, and in an alloy it also counts how the atoms share the space.", "Our own script averages the atoms' charges, and gives any maximum of the density on a bond between two like atoms of a non-metal or metalloid to those atoms.", "Electrons between the atoms, as in an electride, count as an atom's unless the density has a maximum there.", "The values leave out spin–orbit coupling.", "The remaining notes are on the crystal's structure and ground state.", "r²SCAN can give a metal moments that are too large, or that the real one lacks, and can choose the wrong order."], "caution": "The crystal's structure or ground state is in some doubt; see the notes after the results.", "values": {"mean_charges_e": {"Ba": 1.12, "Sn": -1.7, "Sb": -2.0}, "charges_of_unlike_sites_e": {"Ba1": 1.18, "Ba2": 1.11}, "mean_basin_volumes_Å3": {"Ba": 34.6, "Sn": 51.4, "Sb": 63.1}, "electrons_outside_the_atoms_per_formula_unit": 0.2}, "structure": {"cell": {"a": 9.131, "c": 16.517}, "sites": [["Ba", "4c", 0, 0, 0], ["Ba", "16l", 0.173, 0.673, 0.1456], ["Sn", "8h", 0.384, 0.884, 0], ["Sb", "4a", 0, 0, 0.25]], "relaxed_in": "r²SCAN", "starting_structure": "a calculated one from the Alexandria database"}, "ground_state": {"method": "r²SCAN", "program": "our DFT code", "energy_above_hull_meV_per_atom": 13, "magnetic_order": "ferromagnetic", "kind_of_order_is_decided_in_this_method": false}, "notes_on_the_results": {"notes": ["The density has maxima away from the nuclei, whose 0.20 electrons per formula unit belong to no atom.", "The remaining notes are on the crystal's structure and ground state.", "The magnetic order is undecided, since a rougher run with opposed spins, which are slight within the atomic spheres, ended near or below parallel spins and wasn't followed up."]}, "run_times": {"this_property": ["Our DFT code, r²SCAN single point with Bader charges (16 atoms, 75 k-points, spin-polarised): 30 s on 16 vCPUs (AMD EPYC)."]}}